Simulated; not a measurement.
{"formula": "(NO2)OsF6", "space_group": "Cmmm", "property": "electric field gradients and quadrupole couplings", "method": {"name": "r²SCAN+rVV10", "program": "dft", "known_error": "These runs use the DFT code's usual PAW data, as the ground state did."}, "notes": ["The gradients are for atoms at rest. Vzz is the tensor's principal value of largest size. A coupling is the size of eQVzz/h, for the isotope's tabulated quadrupole moment Q (Stone, IAEA, INDC(NDS)-0833, 2021). A site's number counts its element's sites in the structure's order.", "Spin–orbit coupling is left out, which can move the gradients at and beside Os. In our tests it moved some heavy elements' by next to nothing, and Bi's in Bi₂Se₃ by over half.", "We haven't compared a gradient at Os with measurement, so the known error doesn't cover it.", "The gradients are those of the magnetic state, whose order, uneven filling of the orbitals or slight distortion can give a site a gradient or an asymmetry that the structure's symmetry forbids. Where it makes a site's atoms differ, the largest is given. An NQR line leaves out the hyperfine field of that order, which would split it.", "The gradient at Os depends on how its open d shell is filled, which spin–orbit coupling, left out here, can change. In our tests on four salts of Fe with nearly degenerate d orbitals, the splittings were mostly 1.6 to 3 times too large.", "The remaining notes are on the crystal's structure and ground state.", "Without a U, the gap in r²SCAN+rVV10 of a compound with moments on an open d shell can be several times too narrow.", "With spin–orbit coupling a gap in r²SCAN+rVV10 is usually too narrow, so it needn't be nearer the real one than the gap without.", "The magnetic orders were compared without spin–orbit coupling, which is strong on Os, and can change which is lowest.", "r²SCAN+rVV10 can choose the wrong magnetic order, or give one to a crystal that really has none."], "values": {"sites": {"Os": {"Vzz_1e21_V_per_m2": -5.64, "asymmetry": 0.69, "Vzz_axis": "along b (towards a neighbouring F)", "isotope": "189Os", "quadrupole_coupling_size_MHz": 117, "highest_NQR_line_MHz": 63.2}, "N": {"Vzz_1e21_V_per_m2": -0.76, "asymmetry": 0.54, "isotope": "14N", "quadrupole_coupling_size_MHz": 0.374, "highest_NQR_line_MHz": 0.331}, "O": {"Vzz_1e21_V_per_m2": 12.3, "asymmetry": 0.01, "isotope": "17O", "quadrupole_coupling_size_MHz": 7.61, "highest_NQR_line_MHz": 2.28}, "F1": {"Vzz_1e21_V_per_m2": 13.3, "asymmetry": 0.06}, "F2": {"Vzz_1e21_V_per_m2": 14.3, "asymmetry": 0.02}}}, "structure": {"cell": {"a": 6.82, "b": 6.712, "c": 5.515}, "sites": [["Os", "2a", 0, 0, 0], ["N", "2c", 0.5, 0, 0.5], ["O", "4j", 0, 0.3339, 0.5], ["F", "4i", 0, 0.2803, 0], ["F", "8o", 0.192, 0, 0.247]], "relaxed_in": "r²SCAN+rVV10", "starting_structure": "a calculated one, made by putting other elements into a structure from the Materials Project or the Crystallography Open Database and relaxing it with the learned potential PET-OMat"}, "ground_state": {"method": "r²SCAN+rVV10", "program": "dft", "energy_above_hull_meV_per_atom": 0, "magnetic_order": "antiferromagnetic"}, "notes_on_the_results": {"notes": ["By Löwdin's projections in the DFT code, Os's d orbitals hold 5.35 electrons, and dxy + dx²−y² − (dxz + dyz)/2 − dz² is −0.02, with z along the axis of Vzz. These counts move charge from anions to cations, so they compare only between sites with like neighbours, and to about 0.03 electron. A positive imbalance makes Vzz more positive, but uneven p orbitals, which aren't counted, often outweigh it."]}, "run_times": {"this_property": ["r²SCAN+rVV10 single point with electric field gradients (20 atoms, 144 k-points, spin-polarised): 33 s on 4 vCPUs (Intel Xeon).", "r²SCAN+rVV10 single point (20 atoms, 144 k-points, spin-polarised): 18 s on 16 vCPUs (Intel Xeon).", "Together these used 7.0 vCPU-minutes."]}}